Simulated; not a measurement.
{"formula": "Ca4Pd3", "space_group": "C2/c", "property": "electric field gradients and quadrupole couplings", "method": {"name": "r²SCAN", "program": "our DFT code", "known_error": "In our tests on 74 crystals, 83 quadrupole couplings of various elements lay typically 10% from the measured ones, and within 25% four times in five, though small ones can be far off."}, "notes": ["The gradients are for atoms at rest. Vzz is the tensor's principal value of largest size. A coupling is the size of eQVzz/h, for the isotope's tabulated quadrupole moment Q (Stone, IAEA, INDC(NDS)-0833, 2021). A site's number counts its element's sites in the structure's order."], "caution": "Some of these results are doubtful; see the notes after them.", "structure": {"cell": {"a": 9.154, "b": 7.235, "c": 10.86, "beta": 96.89}, "sites": [["Ca", "8f", 0.04, 0.2415, 0.4796], ["Ca", "8f", 0.2101, 0.3932, 0.7846], ["Pd", "4e", 0, 0.9346, 0.25], ["Pd", "8f", 0.2398, 0.0675, 0.9452]], "relaxed_in": "r²SCAN", "starting_structure": "a guess, made by putting other elements into another crystal's structure, and relaxing or resizing it with learned potentials"}, "values": {"sites": {"Ca1": {"Vzz_1e21_V_per_m2": 1.93, "asymmetry": 0.63, "Vzz_axis": "at 85° to its shortest bond (to Pd)", "isotope": "43Ca", "quadrupole_coupling_size_MHz": 1.9, "highest_NQR_line_MHz": 0.391}, "Ca2": {"Vzz_1e21_V_per_m2": -3.46, "asymmetry": 0.76, "Vzz_axis": "at 13° to its shortest bond (to Pd)", "isotope": "43Ca", "quadrupole_coupling_size_MHz": 3.41, "highest_NQR_line_MHz": 0.686}, "Pd1": {"Vzz_1e21_V_per_m2": -9.67, "asymmetry": 0.23, "isotope": "105Pd", "quadrupole_coupling_size_MHz": 154, "highest_NQR_line_MHz": 45.8}, "Pd2": {"Vzz_1e21_V_per_m2": 7.9, "asymmetry": 0.66, "isotope": "105Pd", "quadrupole_coupling_size_MHz": 126, "highest_NQR_line_MHz": 35.3}}}, "ground_state": {"method": "r²SCAN", "program": "our DFT code", "energy_above_hull_meV_per_atom": 6, "magnetic_order": "none"}, "notes_on_the_results": {"notes": ["The gradient at Pd1 and Pd2 is what is left of large parts that cancel. In our repeats of gradients over 0.3 × 10²¹ V/m² that passed our other checks, our DFT code's and VASP's sizes differed by over a quarter at 3 of 36 sites of Pd and 12 of 55 of Pt.", "At Pd1 and Pd2, a coarser mesh of k-points may change the gradient by up to a quarter, or by 0.04 × 10²¹ V/m² where it is small.", "The remaining notes are on the crystal's structure and ground state.", "An estimate puts this formula's other structure higher. It rests on a stored DFT result in ABINIT's r²SCAN, shifted by a fit to the scale of our DFT code's r²SCAN. Only the shift depends on a structure that a learned potential relaxed."]}, "run_times": {"this_property": ["Our DFT code, r²SCAN single point with electric field gradients, 2 runs (14 atoms): 18 s (300 k-points) and 30 s (605 k-points) on 16 vCPUs (AMD EPYC)."]}}